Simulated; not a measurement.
{"formula": "Rh2HfGa", "space_group": "Fm-3m", "property": "Bader charges", "method": {"name": "r²SCAN, with Bader's analysis of the density", "program": "our DFT code", "known_error": "In our tests on over 100 crystals, our DFT code's and VASP's mean charges of an element differed by 0.01 e in the median, and by about 0.3 e at most, in perchlorates, where our DFT code's match a calculation with all the electrons."}, "notes": ["A Bader charge is not an oxidation state: in a salt it's usually smaller, and in an alloy it also counts how the atoms share the space.", "Our own script averages the atoms' charges, and gives any maximum of the density on a bond between two like atoms of a non-metal or metalloid to those atoms.", "Electrons between the atoms, as in an electride, count as an atom's unless the density has a maximum there.", "The values leave out spin–orbit coupling."], "caution": "The crystal's structure or ground state is in some doubt; see the notes after the results.", "values": {"mean_charges_e": {"Rh": -1.02, "Hf": 1.73, "Ga": 0.31}, "mean_basin_volumes_Å3": {"Rh": 18.2, "Hf": 12.1, "Ga": 12.9}}, "structure": {"cell": {"a": 6.26}, "sites": [["Rh", "8c", 0.25, 0.25, 0.25], ["Hf", "4a", 0, 0, 0], ["Ga", "4b", 0.5, 0.5, 0.5]], "relaxed_in": "r²SCAN", "starting_structure": "a calculated one from the Materials Project"}, "ground_state": {"method": "r²SCAN", "program": "our DFT code", "energy_above_hull_meV_per_atom": 39, "magnetic_order": "ferromagnetic", "kind_of_order_is_decided_in_this_method": false}, "notes_on_the_results": {"notes": ["The remaining notes are on the crystal's structure and ground state.", "The crystal lies 39 meV per atom above another structure of this formula, one from OQMD in space group I4/mmm.", "The magnetic order is undecided, since the lowest states are too close to rank with confidence. DFT often gives a metal weak moments that the real one lacks, so this one's may not be real.", "Spin–orbit coupling takes the ground state's largest spin moment from 0.18 to 0.04 μB."]}, "run_times": {"this_property": ["Our DFT code, r²SCAN single point with Bader charges (4 atoms, 15×15×15 k-mesh, spin-polarised): 79 s on 4 vCPUs (Intel Xeon)."]}}